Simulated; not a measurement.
{"step": "Al(CH3CH(CH2)CH3)Cl* → AlCl* + CH3CH(CH2)CH3*", "abbreviations": {"CH3CH(CH2)CH3": "isobutyl, C4H9"}, "face": "θ-CuAl₂(001)", "about": "Part of a network of reactions for the thermal atomic layer deposition of CuAl2 on itself. The slab was cut from the crystal at rev-vdW-DF2's lattice (a = 6.044, c = 4.870 Å), and is 7.1 Å thick, with its lowest 55% of atoms held and Al outermost. In rev-vdW-DF2 it had the lowest surface energy of 29 endings of 9 low-index faces that aren't polar, each in its smallest cell, at chemical potentials midway between those of the film's equilibria with its two neighbouring solids. In rev-vdW-DF2's tests of this slab with Cl, CO and an adatom, a finer k-mesh than the energies' moved an energy of adsorption by up to 0.07 eV (5.8%), a wider cell (where the site was the same) by 0.02 eV (1.8%), and more held layers by 0.10 eV (8.0%), where the percentages are of those energies' mean size. The film is taken to be this form of the crystal, though it may grow in another, or be amorphous.", "method": "Plane-wave PAW DFT in our DFT code. rev-vdW-DF2 made the structures and vibrations, from starts that learned potentials proposed, and r²SCAN+rVV10, optB88-vdW and RPBE are single points on those structures. optB88-vdW is close kin to rev-vdW-DF2, so their agreement shows little, and RPBE has no dispersion, so it binds large fragments too weakly. A star marks what is adsorbed. Each fragment is alone in its cell on a clean face, where a film that grows is crowded and rough. Energies are electronic, with no zero-point energy unless they say so. The slab is Al64Cu24, with its lowest 48 atoms held, in a cell of 1.46 nm² by 25 Å, with a dipole correction. Its k-mesh is 3×3 for structures and 3×3 for energies, which are extrapolated from a Gaussian smearing of 0.2 eV. Each energy had a search for lower electronic states. rev-vdW-DF2's also tested for a magnet, and the other methods have spin only where it found one. Wavenumbers are with the slab held still, so by the reduced mass the stretch of a bond to one of its atoms is too low, by up to about half where that atom is much the lighter. Reactants and products are each at their lowest found, and apart, from runs that aren't among those timed here. Atoms count as bonded within 1.22 times the sum of their covalent radii plus 0.1 Å, and hollows of different stacking aren't told apart.", "search": "The learned potential PET-MAD began 18 scans and 40 guesses with the bonds half made, and refined the lowest, which it also tried at 24 other places. Another learned potential climbed from 32 copies of the lowest tops. DFT tried 4 of the lowest paths, and a lower one may exist. Moves between sites and conformers are taken to be faster than the step. One calculator jumped between all these structures, which is the likely cause of any warning on its trajectory's energy.", "known_errors": ["Against 15 barriers of small molecules on Ru, Rh, Ir and NiAl, derived from measurements (three are those of functionals that match molecular beams, one of them RPBE), the mean absolute error was 0.41 eV (46% of the mean size) in rev-vdW-DF2, 0.50 (55%) in r²SCAN+rVV10, 0.35 (39%) in optB88-vdW and 0.16 (18%) in RPBE. On average rev-vdW-DF2 put the 7 from the gas 0.56 eV (77%) too low, the 5 splittings on the surface 0.29 eV (31%) too low and the 3 recombinations 0.28 eV (22%) too high. In rev-vdW-DF2, 29 differences between them of over 0.2 eV (0.87 on average) were 58% off, and 86% had the right sign. So rev-vdW-DF2 missed our pass mark (0.2 eV and 25%, with differences under 50% off and 85% right in sign). RPBE met it. Trends between faces are barely tested. No measured case had a halogen, a precursor or a large ligand, or was on Mo or a silicide.", "In all 26 whole reactions that were checked against tabulated enthalpies (of metal halides, carbonyls and RuO₄), all four methods put the way from the gaseous precursor to the film too far uphill, by a mean 1.6 to 1.9 eV a molecule (47% to 57% of the mean size). Their spread doesn't show this error, and how it's shared among the steps is unknown.", "A random 162 steps were searched again on PET-MAD alone, about three times as hard and from another seed. In rev-vdW-DF2 its top was over 0.1 eV lower (about 14% of a typical barrier) in 24, and that much higher in 11. Only 10 of the lower ones were converged saddles that lead to the products, and those were at most 0.5 eV lower.", "As a test of the program alone, VASP made r²SCAN+rVV10 single points on the same structures for 1099 steps of smaller fragments without spin. Its barriers differed from our DFT code's by a mean 0.004 eV (0.6% of their mean size), and by at most 0.03."], "outcome": "The top is a saddle that was converged on DFT's forces, with a negative curvature along its mode. DFT relaxations from its two sides gave the structures before and after it. Those could stop at 0.05 eV/Å, so either may be a shelf and no true minimum.", "top_above_the_reactants_eV": {"rev-vdW-DF2": 0.63, "r²SCAN+rVV10": 0.7, "optB88-vdW": 0.62, "RPBE": 0.6, "range": "0.10 eV, 16% of their mean size (0.08 eV without RPBE)"}, "reaction_energy_eV": {"rev-vdW-DF2": 0.35, "r²SCAN+rVV10": 0.47, "optB88-vdW": 0.43, "RPBE": 0.34, "range": "0.13 eV, 33% of their mean size (0.12 eV without RPBE)", "signs": "agree"}, "rates": {"about": "By transition-state theory, at kT/h over the highest in free energy of the top and the two sides, with no tunnelling, diffusion or count of equivalent paths. Where two fragments meet, a constant is per site, and is to be multiplied by both coverages. The adsorbate's atoms vibrate harmonically on a rigid slab, with imaginary modes and those under 50 cm⁻¹ raised to that, which understates the entropy of what is loosely bound.", "°C": [200, 300, 400], "forward": {"rev-vdW-DF2_zero_point_change_to_the_top_eV": -0.02, "rev-vdW-DF2_prefactor_over_the_top_at_300_°C_per_s": "5.8e+12", "log10_rate_constant_per_s": {"rev-vdW-DF2": [6.3, 7.4, 8.2], "r²SCAN+rVV10": [5.5, 6.8, 7.7], "optB88-vdW": [6.4, 7.5, 8.3], "RPBE": [6.6, 7.7, 8.5], "range": [1.1, 0.9, 0.8], "range_without_RPBE": [0.9, 0.7, 0.6]}}, "backward": {"rev-vdW-DF2_zero_point_change_to_the_top_eV": 0.0, "rev-vdW-DF2_prefactor_over_the_top_at_300_°C_per_s": "3.5e+12", "log10_rate_constant_per_s": {"rev-vdW-DF2": [9.5, 10.1, 10.4], "r²SCAN+rVV10": [10.0, 10.5, 10.8], "optB88-vdW": [10.5, 10.8, 11.1], "RPBE": [9.8, 10.3, 10.6], "range": [1.0, 0.7, 0.7], "range_without_RPBE": [1.0, 0.7, 0.7]}}}, "in_rev-vdW-DF2": {"apart": {"Al(CH3CH(CH2)CH3)Cl*": "Al to 2 Al; Cl to 1 Al", "AlCl*": "Al to 4 Al and 1 Cu; Cl to 1 Al", "CH3CH(CH2)CH3*": "C to 1 Al"}, "along_the_path": {"before": {"eV_against_the_top_on_the_structures_mesh": -0.13, "parting_Al1–C2_Å": 2.17, "bonded": "Al to 3 Al; C to 1 Al"}, "top": {"eV_against_the_top_on_the_structures_mesh": 0.0, "parting_Al1–C2_Å": 2.9, "bonded": "Al to 2 Al; C to 1 Al"}, "after": {"eV_against_the_top_on_the_structures_mesh": -0.14, "parting_Al1–C2_Å": 3.79, "bonded": "Al to 3 Al; C to 1 Al"}}, "at_the_top": {"bonds_to_the_slab_Å": {"Al1–Al(s)": [2.56, 2.56], "C2–Al(s)": [2.05]}, "own_bonds_Å": {"C2–C5": 1.54, "C5–C7": 1.53, "C5–C11": 1.53, "Al1–Cl15": 2.14}, "bader_charge_e": "not given, as its basins were doubtful", "work_function_eV": {"clean": 4.06, "with_it": 4.42}, "largest_move_of_a_slab_atom_Å": 0.73, "wavenumbers_cm-1": "83i 43 51 54 58 72 132 147 153 236 238 245 293 363 395 491 525 584 798 895 927 938 974 1039 1144 1151 1179 1288 1296 1344 1357 1369 1425 1436 1447 1449 2825 2834 2881 2915 2929 2974 2992 2998 3000", "structure_Å": "Al1 0.00 0.00 2.00; C2 -1.92 2.11 2.51; H3 -1.60 3.17 2.61; H4 -1.14 1.58 3.11; C5 -3.25 1.90 3.25; H6 -4.06 2.34 2.63; C7 -3.26 2.64 4.60; H8 -3.09 3.72 4.46; H9 -2.46 2.25 5.25; H10 -4.22 2.50 5.12; C11 -3.56 0.42 3.45; H12 -2.80 -0.06 4.08; H13 -3.58 -0.12 2.49; H14 -4.54 0.27 3.93; Cl15 0.47 -0.52 4.02; Al(s) -1.55 -1.18 0.33; Al(s) 1.19 1.57 0.36; Al(s) -2.05 2.04 0.47"}}, "run_times": ["a search for a fragment's poses with the learned potential PET-MAD (103 atoms): 1,243 s on 16 vCPUs (Intel Xeon).", "a search for a step's saddles with the learned potential PET-MAD (103 atoms): 1,112 s on 16 vCPUs (Intel Xeon).", "rev-vdW-DF2 search for a saddle and its ends in our DFT code, with the learned potential PET-MAD choosing the steps, 2 runs (103 atoms): 592 to 1,537 s each on 16 vCPUs (AMD EPYC, Intel Xeon).", "rev-vdW-DF2 relaxation of a slab in our DFT code (88 atoms): 45 s on 16 vCPUs (AMD EPYC).", "rev-vdW-DF2 single point on a slab in our DFT code, with a search for lower electronic states, 3 runs (88 to 103 atoms): 29 to 243 s each on 16 vCPUs (AMD EPYC).", "r²SCAN+rVV10 single point on a slab in our DFT code, with a search for lower electronic states, 2 runs (88 to 103 atoms): 112 to 146 s each on 16 vCPUs (AMD EPYC).", "optB88-vdW single point on a slab in our DFT code, with a search for lower electronic states, 2 runs (88 to 103 atoms): 32 to 68 s each on 16 vCPUs (AMD EPYC).", "RPBE single point on a slab in our DFT code, with a search for lower electronic states, 2 runs (88 to 103 atoms): 34 to 36 s each on 16 vCPUs (AMD EPYC).", "searches for saddles and their ends with a learned potential, and not DFT (103 atoms): 25 s on one shared H100.", "rev-vdW-DF2 force constants of an adsorbate by finite differences in our DFT code, 3 runs (103 atoms): 666 to 970 s each on 16 vCPUs (AMD EPYC)."]}